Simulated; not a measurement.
{"formula": "CrAu8Al2", "space_group": "C2/m", "property": "plasma frequency and Fermi velocity", "method": {"name": "r²SCAN", "program": "The DFT code and BoltzTraP2 26.3.1", "known_error": "In our tests on 28 metals, its plasma frequencies missed the measured ones by 13% in the median and were mostly too high, most of all in the magnets Fe and FeSn, at 1.7 and 2.6 times the measured."}, "notes": ["BoltzTraP2 interpolated the bands from 6959 irreducible k-points. The sums over the Fermi surface are at 300 K, without spin–orbit coupling. The plasma frequency is Drude's, unscreened. All electrons are taken to have one mean free path λ, which isn't calculated. Correlations that make electrons heavier are left out.", "These are the figures of the magnetic order that is given, and can change much with that order.", "The remaining notes are on the crystal's structure and ground state.", "r²SCAN puts the magnetic metals Cr, Fe and Co too low in energy beside many of their compounds, so one that has been made can seem unstable, most of all where that element is among its competing phases.", "r²SCAN can give a metal moments that are too large, or that the real one lacks, and can choose the wrong order."], "structure": {"cell": {"a": 14.437, "b": 4.099, "c": 6.625, "beta": 109.46}, "sites": [["Cr", "2a", 0, 0, 0], ["Au", "4i", 0.1081, 0, 0.4631], ["Au", "4i", 0.177, 0, 0.923], ["Au", "4i", 0.3502, 0, 0.7864], ["Au", "4i", 0.4594, 0, 0.2692], ["Al", "4i", 0.2815, 0, 0.3394]], "relaxed_in": "r²SCAN", "starting_structure": "a calculated one from the Alexandria database"}, "values": {"plasma_frequency_eV": 5.63, "rms_fermi_velocity_1e5_m_per_s": 8.39, "resistivity_times_mean_free_path_1e-16_ohm_m2": 13.7, "lowest_plasma_frequency_eV": 5.17, "highest_plasma_frequency_eV": 6.05, "resistivity_times_mean_free_path_along_best_axis_1e-16_ohm_m2": 12.3, "resistivity_times_mean_free_path_along_worst_axis_1e-16_ohm_m2": 15.9, "spin_polarisation_of_current_percent": 7}, "ground_state": {"method": "r²SCAN", "program": "dft", "energy_above_hull_meV_per_atom": 27, "magnetic_order": "ferromagnetic"}, "notes_on_the_results": {"notes": ["The plasma frequency is 6.05 eV along b, 5.62 normal to the bc plane and 5.17 along c, with a root mean square of 5.63.", "The resistivity times λ is 12.3 × 10⁻¹⁶ Ω m² along b, 13.5 at 9° from the normal to the bc plane and 15.9 at 9° from c, with a harmonic mean of 13.7.", "The mean plasma frequency is 4.12 eV for the majority spin and 3.83 eV for the minority spin, which add in squares. In these sums the two spins have 0.18 and 0.11 states per eV and atom, with root-mean-square velocities of 7.87 and 9.15 × 10⁵ m/s. With one relaxation time, the current's spin polarisation is 7%, in favour of the majority spin."]}, "run_times": {"this_property": ["r²SCAN single point with band energies, 31 runs (11 atoms, 512 k-points, spin-polarised): from 31 s (bands at 121 k-points) to 67 s (bands at 320 k-points) on 16 vCPUs (AMD EPYC), summing to 25 min.", "BoltzTraP2, band interpolation and Boltzmann transport, 4 runs (11 atoms): from 14 s (12 bands, 121 irreducible k-points) to 41 s (13 bands, 2,481 irreducible k-points) on 4 vCPUs (Intel Xeon), summing to 95 s.", "BoltzTraP2, band interpolation and Boltzmann transport (11 atoms, 13 bands, 6,959 irreducible k-points): 2.2 min on 32 vCPUs (AMD EPYC).", "Together these used 7.9 vCPU-hours."]}}